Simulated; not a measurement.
{"formula": "Mg4PdGa3", "space_group": "P4/mmm", "property": "orbital make-up of the electronic states", "method": {"name": "r²SCAN, with Löwdin's projections of the states", "program": "our DFT code", "known_error": "In our tests on 61 crystals, our DFT code and VASP agreed within 0.05 eV on a centre and 1 point on a share nine times in ten, but another choice of orbitals often changes a share by 10 to 60% of itself, and typically moves a centre by 0.1 eV, or by 0.3 for an early metal's d and 0.7 for a metal's p."}, "notes": ["Our DFT code projects the states on free atoms' orbitals, made orthogonal by Löwdin's method, and our own script averages over energy, so counts and shares are approximate.", "A shell's centre is the mean energy of the middle 80% of its filled states, over all its element's atoms, and its marks are the means around their 10% and 90% points. Its count includes its share of the bonds, so a formally empty shell has one too.", "Energies are from the Fermi level, and states are counted down to −12 eV, or −17 for Ga 4s and Ga 4p. A shell may have gaps between its marks, so its centre is a mean and needn't be a level. Weight in a distant band can pull a mark far out, and the centre too.", "Densities of states are of both spins, and are converged to about 5%, except beside narrow peaks and in dips. Those at the Fermi level are averaged over about 0.1 eV, so beside a steep edge they take in its tail.", "The rest of the states lies in shells that aren't named, such as most elements' outer s, or in no orbital, as between the atoms. Most metals' empty p shells aren't projected on, so their neighbours' counts and shares take in part of that weight."], "structure": {"cell": {"a": 4.627, "c": 6.59}, "sites": [["Mg", "4i", 0, 0.5, 0.2391], ["Pd", "1a", 0, 0, 0], ["Ga", "1b", 0, 0, 0.5], ["Ga", "1c", 0.5, 0.5, 0], ["Ga", "1d", 0.5, 0.5, 0.5]], "relaxed_in": "r²SCAN", "starting_structure": "a calculated one from the Alexandria database"}, "values": {"filled_shells": {"Pd 4d": {"electrons_per_atom": 9.6, "centre_eV": -3.23, "lower_mark_eV": -4.1, "upper_mark_eV": -2.0}, "Ga 4s": {"electrons_per_atom": 1.6, "centre_eV": -6.13, "lower_mark_eV": -8.9, "upper_mark_eV": -1.4}, "Ga 4p": {"electrons_per_atom": 2.9, "centre_eV": -3.0, "lower_mark_eV": -6.6, "upper_mark_eV": -0.6}}, "states_at_the_fermi_level_per_eV_per_atom": 0.34, "mean_states_per_eV_per_atom_in_ranges_from_the_fermi_level": {"−1.5 to 0 eV": 0.33, "−0.3 to 0 eV": 0.29, "0 to 0.3 eV": 0.32, "0 to 1.5 eV": 0.29}, "shares_at_the_fermi_level_percent": {"Ga 4p": 56, "Ga 4s": 13, "Pd 4d": 7, "the rest": 24}, "states_at_the_fermi_level_per_eV_per_atom_of_its_element": {"Pd 4d": 0.18, "Ga 4s": 0.12, "Ga 4p": 0.5}}, "ground_state": {"method": "r²SCAN", "program": "our DFT code", "energy_above_hull_meV_per_atom": 63, "magnetic_order": "none"}, "notes_on_the_results": {"notes": ["Within 1.5 eV of the Fermi level the density of states, per eV and atom and averaged over about 0.1 eV, is highest (0.37) at −1.30 eV. Within 1.5 eV of the Fermi level it is lowest (0.24) at +1.20 eV.", "The remaining notes are on the crystal's structure and ground state.", "Another structure of this formula, one from Alexandria in space group Pmm2, lies 31 meV per atom below the crystal."]}, "run_times": {"this_property": ["Our DFT code, r²SCAN single point with density of states (8 atoms, 384 k-points, 1,960-point k-mesh for the density of states): 19 s on 16 vCPUs (Intel Xeon)."]}}